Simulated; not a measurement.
{"formula": "Zr5Pb3Sb", "space_group": "P6_3/mcm", "property": "orbital make-up of the electronic states", "method": {"name": "r²SCAN, with Löwdin's projections of the states", "program": "our DFT code", "known_error": "In our tests on 61 crystals, our DFT code and VASP agreed within 0.05 eV on a centre and 1 point on a share nine times in ten, but another choice of orbitals often changes a share by 10 to 60% of itself, and typically moves a centre by 0.1 eV, or by 0.3 for an early metal's d and 0.7 for a metal's p."}, "notes": ["Our DFT code projects the states on free atoms' orbitals, made orthogonal by Löwdin's method, and our own script averages over energy, so counts and shares are approximate.", "A shell's centre is the mean energy of the middle 80% of its filled states, over all its element's atoms, and its marks are the means around their 10% and 90% points. Its count includes its share of the bonds, so a formally empty shell has one too.", "Energies are from the Fermi level, and states are counted down to −17 eV. A shell may have gaps between its marks, so its centre is a mean and needn't be a level. Weight in a distant band can pull a mark far out, and the centre too.", "Densities of states are of both spins, and are converged to about 5%, except beside narrow peaks and in dips. Those at the Fermi level are averaged over about 0.1 eV, so beside a steep edge they take in its tail.", "The rest of the states lies in shells that aren't named, such as most elements' outer s, or in no orbital, as between the atoms. Most metals' empty p shells aren't projected on, so their neighbours' counts and shares take in part of that weight.", "These states are calculated without spin–orbit coupling, which would split Pb 6p and Sb 5p."], "values": {"filled_shells": {"Zr 4d": {"electrons_per_atom": 3.1, "centre_eV": -1.76, "lower_mark_eV": -5.5, "upper_mark_eV": -0.4}, "Pb 6s": {"electrons_per_atom": 1.5, "centre_eV": -9.2, "lower_mark_eV": -10.0, "upper_mark_eV": -7.0}, "Pb 6p": {"electrons_per_atom": 2.9, "centre_eV": -2.61, "lower_mark_eV": -4.7, "upper_mark_eV": -1.1}, "Sb 5s": {"electrons_per_atom": 1.5, "centre_eV": -10.52, "lower_mark_eV": -12.1, "upper_mark_eV": -6.4}, "Sb 5p": {"electrons_per_atom": 3.5, "centre_eV": -3.91, "lower_mark_eV": -6.9, "upper_mark_eV": -1.5}}, "states_at_the_fermi_level_per_eV_per_atom": 0.41, "mean_states_per_eV_per_atom_in_ranges_from_the_fermi_level": {"−1.5 to 0 eV": 0.78, "−0.3 to 0 eV": 0.45, "0 to 0.3 eV": 0.35, "0 to 1.5 eV": 0.61}, "shares_at_the_fermi_level_percent": {"Zr 4d": 85, "Pb 6p": 6, "Sb 5p": 4, "the rest": 4}, "states_at_the_fermi_level_per_eV_per_atom_of_its_element": {"Zr 4d": 0.63, "Pb 6s": 0.004, "Pb 6p": 0.081, "Sb 5s": 0.008, "Sb 5p": 0.15}}, "structure": {"cell": {"a": 8.908, "c": 6.055}, "sites": [["Zr", "4d", "1/3", "2/3", 0], ["Zr", "6g", 0.2775, 0, 0.25], ["Pb", "6g", 0.6117, 0, 0.25], ["Sb", "2b", 0, 0, 0]], "relaxed_in": "r²SCAN", "starting_structure": "a calculated one from the Open Quantum Materials Database"}, "ground_state": {"method": "r²SCAN", "program": "our DFT code", "energy_above_hull_meV_per_atom": 0, "magnetic_order": "none"}, "notes_on_the_results": {"notes": ["Within 1.5 eV of the Fermi level the density of states, per eV and atom and averaged over about 0.1 eV, is highest (1.03) at −1.10 eV. It stays above half of that from −1.63 to −0.28 eV, which reaches beyond those 1.5 eV. Within 1.5 eV of the Fermi level it is lowest (0.28) at +0.25 eV."]}, "run_times": {"this_property": ["Our DFT code, r²SCAN single point with density of states (18 atoms, 150 k-points, 891-point k-mesh for the density of states): 42 s on 16 vCPUs (AMD EPYC)."]}}